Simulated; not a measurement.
{"formula": "HfMoFe", "space_group": "Imma", "property": "magnetic ground state among collinear orders", "method": {"name": "r²SCAN", "program": "dft", "known_error": "On metals of V to Ni other than oxides and halides in our tests, it told rightly whether a magnet has a net moment or is an antiferromagnet in 82 of 96, made strong magnets' net moments 14% too large on average, and gave moments to 13 of 22 that have no magnetic order. Its competing phases and elements may have used any of our builds. Put on one zero, their energies agreed within 0.13 meV per atom in nine of ten, but about one magnetic run in fifty ended in another state."}, "notes": ["The moments are spins alone, and a site's is that within a sphere whose radius is about 0.4 of its atom's shortest bond.", "The values with spin–orbit coupling rest on a further run, with no atom moved and the spins started along c. All the others leave it out.", "r²SCAN puts the magnetic metals Cr, Fe and Co too low in energy beside many of their compounds, so one that has been made can seem unstable, most of all where that element is among its competing phases.", "Plain r²SCAN's moments in the antiferromagnetic metals that we tested were about right where the measured ones are large, but 1 to 2 μB too high where those are about 2 μB or less. Plain r²SCAN also gives moments, small or large, to many metals that have no magnetic order."], "caution": "Some of these results are doubtful; see the notes after them.", "values": {"magnetic_order": "antiferromagnetic", "kind_of_order_is_decided_in_this_method": true, "net_moment_μB_per_formula_unit": 0.0, "site_moments_μB": {"Hf": [0.11, -0.11], "Mo": [0.07, -0.07, 0.0], "Fe": [2.41, -2.41]}, "with_spin_orbit": {"sizes_of_spin_moments_μB": {"Fe": 2.4}}, "without_it_on_the_same_k_points": {"sizes_of_spin_moments_μB": {"Fe": 2.41}}, "list_of_orders": [{"order": "parallel spins", "energy_meV_per_magnetic_atom": 0}, {"order": "the ground state's order (spins opposed in none of the Fe–Fe pairs at 2.57 Å, half at 4.52 Å and none at 7.47 Å)", "energy_meV_per_magnetic_atom": 6.7}, {"order": "spins opposed in none of the Fe–Fe pairs at 2.57 Å, all at 4.52 Å and none at 7.47 Å", "energy_meV_per_magnetic_atom": 11.2}, {"order": "spins opposed in none of the Fe–Fe pairs at 2.57 Å, half at 4.52 Å and all at 7.47 Å", "energy_meV_per_magnetic_atom": 12.8}, {"order": "spins opposed in all of the Fe–Fe pairs at 2.57 Å, half at 4.52 Å and all at 7.47 Å", "energy_meV_per_magnetic_atom": 159}]}, "structure": {"cell": {"a": 5.121, "b": 5.162, "c": 7.356}, "sites": [["Hf", "4e", 0, 0.25, 0.6237], ["Mo", "4a", 0, 0, 0], ["Fe", "4c", 0.25, 0.25, 0.25]], "relaxed_in": "r²SCAN", "starting_structure": "a calculated one from the Alexandria database"}, "ground_state": {"method": "r²SCAN", "program": "dft", "energy_above_hull_meV_per_atom": 129}, "notes_on_the_results": {"notes": ["By their coarse meshes of k-points, the list's energies can be several meV off.", "Spins are parallel out to 2.56 Å, and opposed in half of the Fe–Fe pairs at 4.49 Å and in none at 5.12 Å. The spins form (010) layers 2.6 Å apart, two up and two down.", "This is the lowest state found from 11 collinear starts. The list's distances and energies, per Fe, are from rougher runs with fewer k-points, on the structure relaxed from parallel spins. With the two compared states relaxed and with the full k-points, this state lies 4.3 meV per Fe below parallel spins. The list leaves out further states, from +83 up.", "In its magnetic order, a distortion shifts atoms by up to 0.01 Å, which is averaged out in the structure that is given."]}}